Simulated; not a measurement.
{"formula": "SiS2", "space_group": "Ibam", "property": "point defect", "of": {"defect": "B on Si's site"}, "method": {"name": "r²SCAN+rVV10 supercell at one k-point, searched from several starting structures in PBEsol, corrected for its size, and set against HSE06's band edges", "program": "VASP 6.6.1, with our DFT code for the band edges and the permittivity, and pydefect 0.10.1 for the correction", "known_error": "Twenty-four acceptors' levels were 0.26 eV from measured ones on average, and mostly too deep; formation energies were 0.5 eV off for Schottky and Frenkel pairs, nearly all in halides, and a like calculation of neutral oxygen vacancies was 0.8 eV off."}, "notes": ["Charges from +1 to −1 were calculated, in a supercell of 48 atoms whose images lie 11.0 Å apart. There, at one mean-value k-point, away from Γ, VASP relaxed six defect structures with PBEsol, and then, with r²SCAN+rVV10, the best at each charge that the defect held. A relaxation stops, often at its first step in the second functional, once it is predicted to gain under 4 meV more in the first or 8 meV in the second, and that gain is counted. One that runs out of steps may have up to 50 meV left. The size correction (after Kumagai and Oba) uses a static permittivity of 3.7 to 7.7 by axis.", "The remaining notes are on the crystal's structure and ground state.", "The crystal lies 7 meV per atom above another structure of this formula, one from the Materials Project in space group P2_1/c, whose strongest bonds, judged by their lengths, form layers.", "A real form can lie above another if it is made at high pressure or temperature. DFT can also misrank two forms, as r²SCAN puts rutile above anatase, and hcp Co above bcc.", "The gap in r²SCAN+rVV10 is typically 20 to 30% too narrow, by our tests."], "caution": "Some of these results are doubtful; see the notes after them.", "structure": {"cell": {"a": 5.537, "b": 9.543, "c": 5.524}, "sites": [["Si", "4a", 0, 0, 0.25], ["S", "8j", 0.211, 0.1184, 0]], "relaxed_in": "r²SCAN+rVV10", "starting_structure": "a measured one from the Crystallography Open Database"}, "values": {"host_band_gap_eV": 3.84, "stable_charges": [0, -1], "further_charges_may_be_stable": true, "transition_levels": [{"charges": "0/-1", "above_valence_band_eV": 1.27, "below_conduction_band_eV": 2.57}], "formation_energy_with_fermi_level_at_valence_band_top_eV": {"0": 1.36, "-1": 2.63}, "formation_energy_with_fermi_level_in_mid_gap_eV": 0.71, "growth_for_these_energies": {"favours_the_defect": "most", "chemical_potentials_from_elements_at_0_K_eV": {"B": -0.75, "Si": -1.65}, "in_equilibrium_with": ["solid BS₂"]}, "unpaired_electrons": {"0": 1, "-1": 0}, "capture_of_a_carrier": {"charge_before": 0, "captures": "electron", "zero_phonon_line_eV": 2.57, "relaxation_energy_eV": 0.17, "mean_phonon_energy_meV": null, "huang_rhys_factor": null, "classical_barrier_to_nonradiative_capture_eV": null, "emission_peak_if_radiative_eV": 2.4, "emission_width_at_300_K_eV": 0.22}}, "ground_state": {"method": "r²SCAN+rVV10", "program": "our DFT code", "energy_above_hull_meV_per_atom": 7, "magnetic_order": "none"}, "notes_on_the_results": {"notes": ["Aligned by the mean electrostatic potential, HSE06's valence-band top lies 0.45 eV below r²SCAN+rVV10's, and its conduction-band bottom 0.29 eV above r²SCAN+rVV10's, whose gap is 3.10 eV with the supercell's settings. Unless it is said below, a deep level stays put while those edges move, so its depth changes by that edge's shift.", "At a charge of −1, it has 4 S at 1.95 Å, where Si had 4 S at 2.13 Å. At a charge of 0, with one unpaired electron and 75% of the atoms' spin on four S, it has 4 S at 1.93 Å, where Si had 4 S at 2.13 Å. At a charge of +1, it has 4 S at 1.92 Å, where Si had 4 S at 2.13 Å.", "At a charge of 0 the defect can capture an electron from the conduction-band bottom, which frees 2.57 eV. The atoms then move, by 0.7 amu^½ Å in mass-weighted distance, and give 0.17 eV to phonons, so the emission peaks at 2.40 eV. Of that relaxation, 0.09 eV is the correction for the cell's size, mostly for the ions' polarisation beyond it. The motion and its forces are only those within the cell. They relax too little within the cell for the phonons' energy to be told from noise, but by a classical estimate the band is 0.22 eV wide at half its height at 300 K. As it came, that energy is 59 meV, for a Huang–Rhys factor of 2.9, which is only for information. The two states' parabolas cross 8.3 eV up, which is the classical barrier to capture without light. Any error in HSE06's gap passes into these energies. With so little relaxation the barrier can't be told from noise either. In our tests in GaN, this method's emission peaks were 0.15 to 0.9 eV too low.", "These further numbers aren't settled. At a charge of 0 the search for a trapped hole found one that is bound by 1.60 eV, but only 24% of it lies on its leading atom. The distortion that traps the hole costs 0.19 eV, so that its light would peak at 2.05 eV.", "The energy at a charge of +1 turns on whether one of its orbitals shifts with a band edge from r²SCAN to HSE06, so neither that nor its levels are settled. Whether a charge more positive than 0 is stable isn't known, since that turns on an energy that this method can't give.", "These numbers aren't settled, and are only for information. With the Fermi level at the valence-band top, the formation energy came out at 1.25 eV at a charge of +1. Counted from the valence-band top, the runs put the level (+1/0) at 0.11 eV.", "With the Fermi level less than 1.21 eV below the conduction-band bottom its energy is below zero, so it would form until it had pushed the Fermi level back.", "Only the nearest neighbours are listed, so longer bonds may be left out. HSE06 often makes so wide a gap too narrow, by a few tenths of an eV or, in the widest, by over 2 eV, so levels may lie further from one edge or both than is given, and one just inside the true gap may be missed. The edges' error also passes into the formation energies of charged states, and of those with a shallow or localised carrier."]}, "run_times": {"this_property": ["Our DFT code, r²SCAN single point, 2 runs (6 atoms): 6 s (72 k-points) and 8 s (245 k-points) on 4 vCPUs (AMD EPYC).", "Our DFT code, r²SCAN single point with band energies, 3 runs (6 atoms): from 6 s (72 k-points, bands at 18 k-points) to 11 s (72 k-points, bands at 97 k-points) on 4 vCPUs (AMD EPYC), summing to 24 s.", "Our DFT code, HSE06 single point with band energies (6 atoms, 32 k-points, bands at 2 k-points): 6 s on 16 vCPUs (AMD EPYC).", "Our DFT code, r²SCAN DFPT Γ-point phonons, permittivity and Born charges with their ground state (6 atoms, 72 k-points, further k-points of its own for the field's response): 10 s on 16 vCPUs (AMD EPYC).", "pydefect, finite-size charge corrections, 13 runs: 2 to 3 s each on 4 vCPUs (AMD EPYC), summing to 30 s.", "Its runs, timed or not, include those on the perfect crystal, and any on an element, but not those behind its hull of competing phases."]}}